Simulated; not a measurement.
{"formula": "Ba2MgAg2", "space_group": "P4/mbm", "property": "relaxed structure and formation energy", "method": {"name": "r²SCAN", "program": "dft", "known_error": "On alloys and other crystals with few anions or none in our tests, it missed measured formation enthalpies by 0.05 eV per atom and volumes by 1.5% on average. Its competing phases and elements may have used any of our builds. Put on one zero, their energies agreed within 0.13 meV per atom in nine of ten, but about one magnetic run in fifty ended in another state."}, "notes": ["A learned potential took the relaxation's first steps, and DFT finished it. No distortion of lower symmetry was looked for, except any that an order of spins or orbitals brings, so the crystal may be unstable against one.", "The hull is built from a list of measured and predicted phases of these elements, in the same method. Most of those were relaxed by a learned potential and then loosely by DFT, which in a few left the potential's cell as it was.", "In our tests the cohesive energies of 22 transition metals missed by 0.4 eV per atom on average, and a compound carries its elements' errors in proportion.", "The states at the Fermi level are averaged over about 0.1 eV.", "The formation energy is relative to bcc Ba, hcp Mg and fcc Ag."], "values": {"formation_energy_eV_per_atom": -0.196, "energy_above_hull_meV_per_atom": 40, "cohesive_energy_eV_per_atom": 2.5, "band_gap_eV": 0.0, "states_at_fermi_level_per_eV_per_atom": 0.71, "unenhanced_sommerfeld_coefficient_mJ_per_K2_per_mol_of_atoms": 1.66, "density_g_per_cm3": 5.07, "volume_Å3_per_atom": 33.69, "magnetic_order": "none", "dimensions_of_bonding": 3, "is_polar": false, "nearest_neighbours_Å": {"Ag–Ag": 2.88, "Ba–Ag": 3.36, "Mg–Ag": 3.4}, "neighbours": {"Ba": "6 Ag (2 at 3.36 and 4 at 3.48 Å) and 4 Mg at 3.90 Å", "Mg": "4 Ag at 3.40 Å and 8 Ba at 3.90 Å [distorted cuboctahedron]", "Ag": "1 Ag at 2.88 Å, 6 Ba (2 at 3.36 and 4 at 3.48 Å) and 2 Mg at 3.40 Å"}, "lowest_mixture_of_other_formulas": [{"formula": "BaAg", "space_group": "Pnma", "share_of_atoms": 0.6, "formation_energy_eV_per_atom": -0.267, "structure_is_from": "the Materials Project"}, {"formula": "BaMg2Ag", "space_group": "Cmcm", "share_of_atoms": 0.4, "formation_energy_eV_per_atom": -0.19, "structure_is_from": "Alexandria"}], "energy_above_that_mixture_meV_per_atom": 40}, "structure": {"cell": {"a": 8.533, "c": 4.627}, "sites": [["Ba", "4g", 0.1791, 0.6791, 0], ["Mg", "2b", 0, 0, 0.5], ["Ag", "4h", 0.3807, 0.8807, 0.5]], "relaxed_in": "r²SCAN", "before_relaxation": {"source": "a calculated one from the Alexandria database", "space_group": "P4/mbm", "cell": {"a": 8.493, "c": 4.744}, "sites": [["Ba", "4g", 0.1772, 0.6772, 0], ["Mg", "2b", 0, 0, 0.5], ["Ag", "4h", 0.3776, 0.8776, 0.5]]}}, "notes_on_the_results": {"notes": ["Another structure of this formula, one from Alexandria in space group C2/m, lies 20 meV per atom below the crystal. That structure has a formation energy of −0.216 eV per atom and 33.2 Å³ per atom, and is listed with 10 atoms in its primitive cell. On its own mesh of k-points, that structure's gap is zero in r²SCAN.", "No lower state came from starting with parallel spins."]}, "run_times": {"relaxation_and_ground_state": ["The learned potential PET-MAD, first guess at the structure, which DFT may not use (10 atoms): 13 s on 4 vCPUs (AMD EPYC).", "r²SCAN single point, 5 runs (10 atoms): from 9 s (90 k-points, light settings) to 22 s (252 k-points) on 4 vCPUs, summing to 82 s.", "r²SCAN relaxation, 2 runs (10 atoms, 4 steps): 9 s (128 k-points) and 12 s (252 k-points) on 16 vCPUs (AMD EPYC).", "r²SCAN single point with band energies (10 atoms, 160 k-points, bands at 98 k-points): 11 s on 16 vCPUs (AMD EPYC).", "Together these used 15 vCPU-minutes."]}}